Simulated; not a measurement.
{"material": "amorphous B₀.₉Al₀.₁N₁ on GaN", "family": "amorphous insulators on GaN and silicon carbide", "design": {"channel": "GaN", "host": "B", "guest": "Al", "share": 0.1, "nitrogen": 1}, "what": "one cell of amorphous B₀.₉Al₀.₁N₁", "formula": "Al8B69N77", "method": "Quenched from the melt with the learned potential PET-MAD, which also gave the vibrations, and relaxed with its cell in r²SCAN (our DFT code). The gap with vibrations is from one snapshot, so its difference from the gap at rest is noisy. A gap is at Γ. It passes over one filled level for every 20 anions, and up to as many empty ones that are spread over fewer than ten atoms. The optical permittivity is from r²SCAN in VASP.", "check_against_measurements": {"summary": "Barriers for holes were compared with 18 photoemission values from three groups, mostly of simple oxides on GaN. A change of insulator within one group's values was 0.63 eV off, against 1.03 eV for predicting no change, but among the metal oxides alone it was hardly better than predicting no change. Barriers for electrons failed the same check (1.6 eV off, no better than no change), and oxynitrides, the interface's own dipole and the other properties are unchecked.", "properties": {"barrier for holes": {"bar": "missed, with an error in a change of 0.63 eV, where 0.5 was allowed and predicting no change gives 1.03", "least_change_taken_as_resolved": "0.65 eV"}}, "failed": {"barrier for electrons": "an error in a change of 1.63 eV, against a bar of 0.50 and 1.60 for predicting no change"}}, "known_limit": "Against 12 measured cases on GaN and SiC, ten of this method's conduction edges were within about 0.8 eV, as often high as low. MgO's was about 3 eV too low, and that of an oxide of Al and Ti 1.5 eV too high. So a change in the barrier for electrons between insulators was no better than predicting none.", "caveats": ["By our own rule, a cell is partly crystallised if its cations' strongest Bragg peak is over half a perfect crystal's. Glassy ones have 0.15 to 0.4 of it, and some lie between.", "The hybrid's gaps of these glasses can miss those of real films by about 2 eV either way. Silica's is 9.9 eV against a measured 8.9 (Afanas'ev and Stesmans, 2000), and MgO's barriers on GaN are 2.3 eV for holes and 0.1 for electrons, against a measured 1.2 and 2.8 (Supardan and colleagues, 2019)."], "quench_ps": 14.1, "partly_crystallised": false, "density_g_cm3": 2.163, "optical_permittivity_zz": 3.672, "gap_ev": {"r2scan": 3.455, "hse06": 4.26, "dielectric_dependent_pbe0": 5.211, "dielectric_dependent_pbe0_with_vibrations": 5.163}, "cations": {"Al": {"anions_around": 4.125, "median_bond_angstrom": 1.916}, "B": {"anions_around": 2.986, "median_bond_angstrom": 1.454}}, "largest_force_left_ev_angstrom": 0.056, "structure_from_learned_potential": {"lattice_angstrom": [[11.677, 0.0, 0.0], [0.0, 11.677, 0.0], [0.0, 0.0, 11.677]], "sites_fractional": [["N", 0.9274, 0.3143, 0.5236], ["B", 0.0513, 0.6653, 0.2289], ["N", 0.4864, 0.5359, 0.9371], ["B", 0.1931, 0.4357, 0.0396], ["N", 0.3988, 0.9655, 0.9299], ["N", 0.4705, 0.7728, 0.8887], ["B", 0.8124, 0.1242, 0.3516], ["B", 0.7377, 0.5468, 0.5986], ["B", 0.0044, 0.8771, 0.2584], ["N", 0.3618, 0.8783, 0.7352], ["N", 0.1164, 0.908, 0.829], ["B", 0.8373, 0.0623, 0.6943], ["N", 0.2953, 0.1413, 0.35], ["B", 0.4052, 0.0714, 0.9929], ["N", 0.0536, 0.7849, 0.1972], ["B", 0.9537, 0.0243, 0.106], ["N", 0.3609, 0.9709, 0.4661], ["N", 0.9182, 0.1993, 0.9429], ["N", 0.4326, 0.074, 0.1117], ["N", 0.7118, 0.1261, 0.2775], ["N", 0.6952, 0.4685, 0.9851], ["B", 0.1987, 0.2709, 0.6882], ["B", 0.5247, 0.5195, 0.8077], ["B", 0.0178, 0.3556, 0.597], ["B", 0.9654, 0.7455, 0.6334], ["N", 0.7883, 0.3011, 0.0766], ["Al", 0.4295, 0.1396, 0.2568], ["N", 0.7481, 0.7344, 0.0969], ["B", 0.3803, 0.7197, 0.4649], ["B", 0.8418, 0.1922, 0.0447], ["N", 0.6529, 0.6336, 0.5991], ["B", 0.7838, 0.7302, 0.9799], ["B", 0.7156, 0.0932, 0.5373], ["B", 0.8206, 0.3586, 0.4813], ["N", 0.4025, 0.4842, 0.1277], ["N", 0.1155, 0.2332, 0.2699], ["B", 0.659, 0.2329, 0.3194], ["N", 0.8193, 0.0703, 0.4657], ["N", 0.6812, 0.9108, 0.3884], ["Al", 0.0337, 0.7486, 0.4367], ["B", 0.1735, 0.1523, 0.3464], ["B", 0.5689, 0.3594, 0.6897], ["B", 0.3465, 0.9635, 0.8197], ["Al", 0.9617, 0.152, 0.4999], ["N", 0.3636, 0.3832, 0.314], ["N", 0.4009, 0.1784, 0.9126], ["N", 0.1182, 0.5768, 0.8083], ["B", 0.6648, 0.4114, 0.4365], ["B", 0.0606, 0.9063, 0.941], ["N", 0.278, 0.7544, 0.5188], ["B", 0.3836, 0.5021, 0.0047], ["B", 0.4929, 0.55, 0.4013], ["N", 0.8011, 0.9502, 0.7436], ["B", 0.4711, 0.9627, 0.1573], ["B", 0.8853, 0.376, 0.1101], ["N", 0.0519, 0.4642, 0.6422], ["B", 0.4983, 0.2405, 0.9444], ["N", 0.0751, 0.1195, 0.8251], ["N", 0.7712, 0.855, 0.9526], ["N", 0.984, 0.3361, 0.176], ["B", 0.6884, 0.3458, 0.0158], ["B", 0.8036, 0.5295, 0.9857], ["N", 0.8435, 0.0885, 0.1056], ["N", 0.0849, 0.4537, 0.9814], ["B", 0.782, 0.4219, 0.7582], ["B", 0.1438, 0.5302, 0.6894], ["B", 0.2887, 0.3927, 0.4132], ["N", 0.5185, 0.7514, 0.6712], ["B", 0.1179, 0.5278, 0.3726], ["N", 0.2403, 0.5803, 0.6334], ["N", 0.4944, 0.9896, 0.301], ["Al", 0.9623, 0.5274, 0.7536], ["N", 0.0898, 0.2575, 0.6536], ["N", 0.8743, 0.8157, 0.5799], ["N", 0.7406, 0.1324, 0.6544], ["B", 0.3251, 0.4173, 0.2004], ["N", 0.2131, 0.3905, 0.1497], ["B", 0.0544, 0.7388, 0.0821], ["N", 0.5489, 0.4386, 0.407], ["Al", 0.8311, 0.9026, 0.4487], ["B", 0.5181, 0.6624, 0.8912], ["B", 0.8056, 0.8449, 0.6758], ["B", 0.4246, 0.9144, 0.3793], ["B", 0.4486, 0.862, 0.9811], ["N", 0.7254, 0.3093, 0.3973], ["B", 0.344, 0.0915, 0.4518], ["B", 0.5379, 0.6675, 0.5811], ["N", 0.4784, 0.8601, 0.0975], ["N", 0.9442, 0.6952, 0.7463], ["N", 0.0564, 0.6161, 0.1155], ["B", 0.6327, 0.6975, 0.7122], ["N", 0.8182, 0.635, 0.9147], ["N", 0.2732, 0.4847, 0.9584], ["N", 0.8005, 0.5396, 0.7113], ["N", 0.8902, 0.4885, 0.0602], ["B", 0.5947, 0.5331, 0.0106], ["B", 0.9086, 0.2963, 0.8794], ["B", 0.163, 0.5122, 0.9021], ["N", 0.8881, 0.3897, 0.8202], ["Al", 0.3241, 0.8859, 0.5859], ["N", 0.6212, 0.7544, 0.2576], ["B", 0.4868, 0.5594, 0.1809], ["B", 0.6789, 0.2329, 0.6787], ["N", 0.4407, 0.7909, 0.3828], ["N", 0.0564, 0.6232, 0.3442], ["B", 0.1994, 0.684, 0.5835], ["N", 0.398, 0.1618, 0.5407], ["B", 0.6529, 0.6906, 0.1577], ["N", 0.6897, 0.3464, 0.7336], ["B", 0.0335, 0.1562, 0.7138], ["B", 0.5985, 0.0009, 0.3904], ["B", 0.6732, 0.8659, 0.2742], ["B", 0.1159, 0.329, 0.1946], ["N", 0.7214, 0.932, 0.1748], ["N", 0.5663, 0.2485, 0.6286], ["B", 0.5197, 0.1607, 0.5526], ["N", 0.0508, 0.788, 0.9754], ["N", 0.0031, 0.9944, 0.2167], ["B", 0.7511, 0.0524, 0.1836], ["N", 0.7521, 0.4621, 0.5102], ["Al", 0.373, 0.4996, 0.608], ["N", 0.088, 0.082, 0.413], ["N", 0.5832, 0.5973, 0.1154], ["B", 0.0016, 0.1061, 0.92], ["N", 0.0109, 0.009, 0.9959], ["N", 0.0792, 0.7314, 0.5835], ["N", 0.7417, 0.7649, 0.7541], ["N", 0.6006, 0.0825, 0.4928], ["N", 0.5383, 0.2534, 0.2972], ["N", 0.4755, 0.6048, 0.2948], ["B", 0.4864, 0.3552, 0.3378], ["N", 0.3281, 0.3678, 0.5319], ["B", 0.4497, 0.7982, 0.763], ["N", 0.4875, 0.4478, 0.7152], ["B", 0.0101, 0.523, 0.0531], ["N", 0.2726, 0.0597, 0.7896], ["B", 0.7441, 0.8585, 0.0778], ["N", 0.309, 0.2588, 0.7182], ["B", 0.8218, 0.6617, 0.7865], ["N", 0.5937, 0.6189, 0.8071], ["N", 0.9525, 0.8555, 0.3664], ["B", 0.1555, 0.0229, 0.8081], ["N", 0.5913, 0.2825, 0.9824], ["B", 0.992, 0.2458, 0.2597], ["B", 0.352, 0.2659, 0.5892], ["N", 0.9223, 0.1677, 0.3208], ["B", 0.3294, 0.1681, 0.8103], ["N", 0.9468, 0.1009, 0.6557], ["N", 0.1814, 0.4443, 0.4003], ["N", 0.4486, 0.6132, 0.5041], ["Al", 0.0768, 0.7438, 0.8268], ["B", 0.5149, 0.7244, 0.3093], ["B", 0.7623, 0.8733, 0.8338], ["B", 0.0107, 0.0694, 0.3166]]}, "structure_after_r2scan": {"lattice_angstrom": [[11.574, -0.189, -0.34], [-0.189, 11.697, -0.098], [-0.34, -0.098, 11.581]], "sites_fractional": [["N", 0.9249, 0.3196, 0.5265], ["B", 0.0606, 0.6718, 0.2355], ["N", 0.4868, 0.5307, 0.9381], ["B", 0.1919, 0.4325, 0.0385], ["N", 0.3906, 0.956, 0.9188], ["N", 0.4545, 0.7619, 0.8821], ["B", 0.8105, 0.1314, 0.3511], ["B", 0.7335, 0.5497, 0.6026], ["B", 0.0063, 0.8812, 0.2667], ["N", 0.3468, 0.8631, 0.7231], ["N", 0.1108, 0.9162, 0.8373], ["B", 0.8474, 0.0698, 0.7016], ["N", 0.2929, 0.1302, 0.3393], ["B", 0.401, 0.0616, 0.9839], ["N", 0.0665, 0.7934, 0.2113], ["B", 0.947, 0.029, 0.105], ["N", 0.3518, 0.9587, 0.4546], ["N", 0.926, 0.2065, 0.9439], ["N", 0.4286, 0.0636, 0.1055], ["N", 0.7081, 0.1321, 0.272], ["N", 0.6987, 0.4727, 0.9806], ["B", 0.2203, 0.2928, 0.6437], ["B", 0.5267, 0.5163, 0.8081], ["B", 0.021, 0.3606, 0.6015], ["B", 0.9684, 0.7514, 0.638], ["N", 0.7931, 0.306, 0.0663], ["Al", 0.4248, 0.1296, 0.2502], ["N", 0.7462, 0.7396, 0.0986], ["B", 0.3704, 0.709, 0.453], ["B", 0.8446, 0.1971, 0.0391], ["N", 0.6459, 0.6323, 0.6012], ["B", 0.7867, 0.7352, 0.9841], ["B", 0.7231, 0.0976, 0.537], ["B", 0.8183, 0.3634, 0.4832], ["N", 0.4106, 0.4664, 0.1312], ["N", 0.1139, 0.2255, 0.2593], ["B", 0.652, 0.2333, 0.317], ["N", 0.8237, 0.0788, 0.4661], ["N", 0.6864, 0.9148, 0.385], ["Al", 0.0657, 0.7588, 0.4373], ["B", 0.1726, 0.1484, 0.3403], ["B", 0.5716, 0.3557, 0.6896], ["B", 0.3357, 0.9525, 0.8051], ["Al", 0.9703, 0.1625, 0.5078], ["N", 0.3526, 0.3762, 0.3235], ["N", 0.3959, 0.1679, 0.9067], ["N", 0.1286, 0.592, 0.8164], ["B", 0.6606, 0.4109, 0.4404], ["B", 0.0606, 0.9169, 0.9498], ["N", 0.2626, 0.7419, 0.4973], ["B", 0.3881, 0.4878, 0.0067], ["B", 0.4872, 0.5415, 0.404], ["N", 0.8078, 0.9564, 0.7502], ["B", 0.4611, 0.9517, 0.1515], ["B", 0.8886, 0.3837, 0.1095], ["N", 0.0545, 0.4704, 0.6509], ["B", 0.4925, 0.2374, 0.9404], ["N", 0.0896, 0.1319, 0.8351], ["N", 0.7746, 0.8593, 0.9567], ["N", 0.9857, 0.3406, 0.1781], ["B", 0.6901, 0.351, 0.0087], ["B", 0.8082, 0.5369, 0.9884], ["N", 0.8376, 0.0929, 0.0984], ["N", 0.0844, 0.4656, 0.9824], ["B", 0.7861, 0.4276, 0.7641], ["B", 0.1487, 0.5391, 0.6986], ["B", 0.2688, 0.3799, 0.4143], ["N", 0.5131, 0.7471, 0.6703], ["B", 0.1081, 0.5242, 0.3728], ["N", 0.2462, 0.5815, 0.6398], ["N", 0.4894, 0.9814, 0.2992], ["Al", 0.9663, 0.536, 0.7575], ["N", 0.1008, 0.2658, 0.6465], ["N", 0.8785, 0.8254, 0.588], ["N", 0.749, 0.1369, 0.6576], ["B", 0.3254, 0.4082, 0.2034], ["N", 0.2119, 0.3866, 0.1483], ["B", 0.0675, 0.75, 0.0931], ["N", 0.5405, 0.431, 0.4189], ["Al", 0.8411, 0.907, 0.452], ["B", 0.5101, 0.6572, 0.8898], ["B", 0.8098, 0.8504, 0.6812], ["B", 0.4203, 0.904, 0.3739], ["B", 0.4335, 0.8517, 0.9734], ["N", 0.7202, 0.313, 0.3976], ["B", 0.3415, 0.0792, 0.442], ["B", 0.5299, 0.6642, 0.5801], ["N", 0.4612, 0.848, 0.0928], ["N", 0.9472, 0.7003, 0.7506], ["N", 0.0715, 0.6261, 0.1212], ["B", 0.6301, 0.698, 0.7155], ["N", 0.824, 0.6425, 0.9201], ["N", 0.2746, 0.4713, 0.9574], ["N", 0.7992, 0.5449, 0.7172], ["N", 0.8957, 0.498, 0.0675], ["B", 0.5986, 0.5303, 0.0117], ["B", 0.9173, 0.3069, 0.8854], ["B", 0.1667, 0.5195, 0.907], ["N", 0.8959, 0.3995, 0.8253], ["Al", 0.303, 0.8796, 0.5732], ["N", 0.6187, 0.7562, 0.2549], ["B", 0.4984, 0.5456, 0.1851], ["B", 0.6851, 0.2342, 0.6807], ["N", 0.4368, 0.7806, 0.378], ["N", 0.0579, 0.625, 0.3482], ["B", 0.1989, 0.6797, 0.5852], ["N", 0.4018, 0.1502, 0.5326], ["B", 0.656, 0.6893, 0.1604], ["N", 0.6933, 0.3476, 0.7392], ["B", 0.0496, 0.1702, 0.7182], ["B", 0.5996, 0.9975, 0.3898], ["B", 0.6702, 0.8698, 0.2698], ["B", 0.1149, 0.3264, 0.1929], ["N", 0.7139, 0.9376, 0.1706], ["N", 0.5707, 0.2457, 0.625], ["B", 0.5243, 0.1541, 0.548], ["N", 0.0562, 0.7995, 0.9869], ["N", 0.9878, 0.9945, 0.2209], ["B", 0.7451, 0.0587, 0.1766], ["N", 0.7517, 0.467, 0.5131], ["Al", 0.3689, 0.4927, 0.6076], ["N", 0.0885, 0.089, 0.4159], ["N", 0.5919, 0.5869, 0.1212], ["B", 0.0115, 0.1172, 0.9243], ["N", 0.0126, 0.0201, 0.0007], ["N", 0.0843, 0.7367, 0.5925], ["N", 0.7439, 0.7692, 0.7554], ["N", 0.6049, 0.0807, 0.4905], ["N", 0.5281, 0.2499, 0.2966], ["N", 0.4867, 0.5962, 0.2972], ["B", 0.4766, 0.3458, 0.3463], ["N", 0.298, 0.3472, 0.5423], ["B", 0.4374, 0.788, 0.7557], ["N", 0.4894, 0.4423, 0.7123], ["B", 0.0163, 0.5332, 0.0582], ["N", 0.2676, 0.0498, 0.7674], ["B", 0.7413, 0.8622, 0.078], ["N", 0.3169, 0.2481, 0.7085], ["B", 0.8257, 0.6674, 0.7903], ["N", 0.5923, 0.6206, 0.8122], ["N", 0.9643, 0.8582, 0.3769], ["B", 0.1534, 0.027, 0.8082], ["N", 0.587, 0.287, 0.978], ["B", 0.9899, 0.2456, 0.2557], ["B", 0.3569, 0.2451, 0.5914], ["N", 0.9203, 0.1729, 0.3189], ["B", 0.3256, 0.159, 0.797], ["N", 0.9567, 0.1087, 0.6627], ["N", 0.1648, 0.4352, 0.3977], ["N", 0.436, 0.6053, 0.5005], ["Al", 0.0819, 0.7533, 0.8378], ["B", 0.5165, 0.719, 0.3084], ["B", 0.768, 0.8782, 0.8368], ["B", 0.0021, 0.0738, 0.3196]]}, "run_times": ["r²SCAN and HSE06 on the channel's crystal in our DFT code (4 atoms): 11 s on 16 vCPUs (Intel Xeon).", "melt, quench and vibrations of the glass with PET-MAD, 6 runs (154 atoms): 3,188 to 6,088 s each on 4 vCPUs (AMD EPYC).", "r²SCAN relaxation of the glass in our DFT code, 5 runs (154 atoms): 129 to 346 s each on 16 vCPUs (AMD EPYC, Intel Xeon).", "levels of the glass in our DFT code, once with HSE06 and twice with dielectric-dependent PBE0, 5 runs (154 atoms): 174 to 491 s each on 16 vCPUs (AMD EPYC, Intel Xeon).", "r²SCAN relaxation of the glass in our DFT code, with no result: 272 s on 16 vCPUs (AMD EPYC).", "melt and quench of the insulator on the channel with PET-MAD, 10 runs (340 atoms): 1,468 to 4,563 s each on 16 vCPUs (AMD EPYC, Intel Xeon).", "r²SCAN relaxation of the stack in our DFT code, 10 runs (430 atoms): 308 to 1,244 s each on 16 vCPUs (AMD EPYC, Intel Xeon)."]}